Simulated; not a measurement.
{"formula": "NiRh6Pt", "space_group": "C2/m", "property": "magnetocrystalline anisotropy and orbital moments", "method": {"name": "r²SCAN with spin–orbit coupling, in the projected form, by second variation, summed by tetrahedra, without the spins' canting", "program": "dft", "known_error": "On 20 ferromagnetic metals in our tests, given their measured structures and orders, it had the measured easy direction for 16 and the anisotropy constant within a factor of two for 10, but another order can reverse its sign. r²SCAN has no unique form for spins that can tilt. On 60 random magnets with small cells, in the DFT code but with smearing, older PAW data and coarser k-meshes, the spin–orbit part in its multicollinear form, which we trust less, differed from the projected form's by a median of 21%, and had the other sign for 6."}, "notes": ["With so heavy an element, second variation can be a third off a self-consistent result.", "The anisotropy is for 0 K, and includes the dipolar energy. We haven't tested the orbital moments against measurements.", "An element's sites are numbered as they come in the structure.", "The remaining notes are on the crystal's structure and ground state.", "r²SCAN can give a metal moments that are too large, or that the real one lacks, and can choose the wrong order."], "structure": {"cell": {"a": 8.48, "b": 3.789, "c": 7.576, "beta": 116.53}, "sites": [["Ni", "2a", 0, 0, 0], ["Rh", "4i", 0.2457, 0, 0.3677], ["Rh", "4i", 0.2526, 0, 0.8807], ["Rh", "4i", 0.5002, 0, 0.7554], ["Pt", "2c", 0, 0, 0.5]], "relaxed_in": "r²SCAN", "starting_structure": "a calculated one from the Alexandria database"}, "values": {"anisotropy_constant_MJ_per_m3": 0.8, "anisotropy_energy_meV_per_magnetic_atom": 0.54, "easy_axis": "[1 0 0.44]", "hard_axis": "[0.06 0 1]", "direction_is_clear_of_the_k_point_error": true, "orbital_moments_μB": {"spins along [1 0 0.44]": {"Ni": 0.066, "Rh1": 0.012, "Rh2": 0.03, "Rh3": 0.011}, "spins along b": {"Ni": 0.063, "Rh1": 0.007, "Rh2": 0.029, "Rh3": 0.016}}}, "ground_state": {"method": "r²SCAN", "program": "dft", "energy_above_hull_meV_per_atom": 37, "magnetic_order": "antiferromagnetic"}, "notes_on_the_results": {"notes": ["In the calculated order, spins are parallel out to 4.64 Å, and opposed in half of the Ni–Ni pairs at 7.09 Å and in half at 7.58 Å. The real crystal's pattern can be another.", "Spin–orbit coupling is added to the collinear state by second variation. In r²SCAN the spin moments within atomic spheres are Ni ±0.96, Rh1 ±0.09, Rh2 ±0.38, Rh3 ±0.30 μB. The magnetic atoms are taken to be those of Ni.", "The easiest direction is [1 0 0.44]. Spins along b cost 0.54 meV per magnetic atom more, and along [0.06 0 1], the hardest, 0.86. The barrier between the first two is K = 0.80 MJ/m³, to within about 0.10 from the k-points and how they are summed.", "In meV per magnetic atom, the energy along b less that along [1 0 0.44] is made of +0.41 from spin–orbit coupling in second variation with smearing, +0.14 from removing the smearing and +0.00 from the dipolar fields between the atoms (without a sample's shape). Half the change in each element's spin–orbit energy is Ni −0.03, Rh +0.23, Pt +0.01. That splits what two elements cause together equally between them, and would add up to the first part if second order were exact. Here the shares add up to +0.21, which is far from it, so they are at best a rough guide to which element causes the anisotropy.", "Orbital moments are means over a site's atoms, projected on orthogonalised (Löwdin) atomic orbitals, in second variation, and positive where parallel to the atom's spin.", "The dipolar part is summed over the spin density of the run without spin–orbit coupling. It leaves out each atom's field on itself, taking an atom to be all the points that lie nearest to it.", "In its projected form, r²SCAN sees the spin density only along the direction that is being tested, so a tilt of the spins away from that direction has no exchange field. Symmetry lets the spins cant when they lie along some of these directions. The projected form leaves out the energy of that canting, which can exceed the whole anisotropy, and reverse its sign.", "The finest k-mesh has 6,075 points. The directions' energies are summed on it by tetrahedra, which have no smearing but converge more slowly with the k-mesh. The density, the spin and orbital moments and the elements' shares have a Gaussian smearing of 0.1 eV. The PAW data and the cutoff, of 627 eV, are the defaults of the DFT code."]}, "run_times": {"this_property": ["r²SCAN single point (16 atoms, 225 k-points, spin-polarised): 53 s on 16 vCPUs (Intel Xeon).", "NumPy and SciPy, dipolar sum over the spin density: 5 s on 16 vCPUs (Intel Xeon).", "r²SCAN single point with force-theorem magnetic anisotropy, continued from the converged state, 2 runs (16 atoms, 225 k-points, spin-polarised): 8.4 min (1,800-point k-mesh for the non-self-consistent bands) and 18 min (6,075-point k-mesh for the non-self-consistent bands) on 16 vCPUs (Intel Xeon).", "Together these used 7.3 vCPU-hours."]}}